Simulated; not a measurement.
{"formula": "Ca2GaAl3", "space_group": "R-3m", "property": "electric field gradients and quadrupole couplings", "method": {"name": "r²SCAN", "program": "dft", "known_error": "In our tests on 74 crystals, 83 quadrupole couplings of various elements lay typically 10% from the measured ones, and within 25% four times in five, though small ones can be far off."}, "notes": ["The gradients are for atoms at rest. Vzz is the tensor's principal value of largest size. A coupling is the size of eQVzz/h, for the isotope's tabulated quadrupole moment Q (Stone, IAEA, INDC(NDS)-0833, 2021)."], "caution": "Some of these results are doubtful; see the notes after them.", "structure": {"cell": {"a": 5.585, "c": 13.894}, "sites": [["Ca", "6c", 0, 0, 0.3748], ["Ga", "3a", 0, 0, 0], ["Al", "9d", 0.5, 0, 0.5]], "relaxed_in": "r²SCAN", "starting_structure": "a calculated one from the Alexandria database"}, "values": {"sites": {"Ca": {"Vzz_1e21_V_per_m2": -0.42, "asymmetry": 0.0, "isotope": "43Ca", "quadrupole_coupling_size_MHz": 0.413, "highest_NQR_line_MHz": 0.088}, "Ga": {"Vzz_1e21_V_per_m2": 2.65, "asymmetry": 0.0, "isotope": "69Ga", "quadrupole_coupling_size_MHz": 11.0, "highest_NQR_line_MHz": 5.48}, "Al": {"Vzz_1e21_V_per_m2": 1.17, "asymmetry": 0.43, "Vzz_axis": "towards a neighbouring Ga", "isotope": "27Al", "quadrupole_coupling_size_MHz": 4.15, "highest_NQR_line_MHz": 1.2}}}, "ground_state": {"method": "r²SCAN", "program": "dft", "energy_above_hull_meV_per_atom": 22, "magnetic_order": "none"}, "notes_on_the_results": {"notes": ["By Löwdin's projections, Al's p orbital along the axis of Vzz holds 0.65 electrons, and the two across it 0.81 each on average. These counts move charge from anions to cations, so they compare only between sites with like neighbours, and to about 0.03 electron. In our tests an imbalance of under 0.2 electron followed the gradient poorly.", "At Ca and Ga, a coarser mesh of k-points may change the gradient by up to a quarter, or by 0.04 × 10²¹ V/m² where it is small."]}, "run_times": {"this_property": ["r²SCAN single point with electric field gradients (6 atoms, 15×15×15 k-mesh): 9 s on 16 vCPUs (AMD EPYC).", "r²SCAN single point with electric field gradients (6 atoms, 12×12×12 k-mesh): 14 s on 4 vCPUs (AMD EPYC).", "r²SCAN single point (6 atoms, 9×9×9 k-mesh): 11 s on 4 vCPUs (AMD EPYC).", "Together these used 4.1 vCPU-minutes."]}}